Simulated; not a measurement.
{"formula": "CaAu2F8", "space_group": "P4/mcc", "property": "Mössbauer parameters", "of": {"nucleus": "197Au"}, "method": {"name": "r²SCAN", "program": "dft", "known_error": "Those of linear gold(I) were 11 to 38% too small, and those of square-planar gold(III) up to 1.9 mm/s off, most of all where the measured one is near zero."}, "notes": ["Spin–orbit coupling is left out, which can move the gradients at and beside Au. In our tests it moved some heavy elements' by next to nothing, and Bi's in Bi₂Se₃ by over half.", "The remaining notes are on the crystal's structure and ground state.", "In our tests on compounds of Rh, Ir, Pd, Pt or Au with oxygen or a halogen, the gap in r²SCAN was typically 30 to 50% narrower than HSE06's, which may itself be too wide."], "structure": {"cell": {"a": 5.806, "c": 10.513}, "sites": [["Ca", "2a", 0, 0, 0.25], ["Au", "4e", 0, 0.5, 0], ["F", "16n", 0.1417, 0.3072, 0.1278]], "relaxed_in": "r²SCAN", "starting_structure": "a guess, made by putting other elements into another crystal's structure, and relaxing or resizing it with learned potentials"}, "values": {"sites": {"Au": {"isomer_shift_mm_per_s": null, "quadrupole_splitting_mm_per_s": -2.31, "Vzz_1e21_V_per_m2": -21.7, "asymmetry": 0.13, "Vzz_axis": "at right angles to c"}}}, "ground_state": {"method": "r²SCAN", "program": "dft", "energy_above_hull_meV_per_atom": 0, "magnetic_order": "none"}, "notes_on_the_results": {"notes": ["The parameters are for atoms at rest. Velocities are for the γ ray of 77.3 keV. The splitting has the sign of eQVzz, for the ground level's tabulated quadrupole moment Q of +547 mb (Stone, IAEA, INDC(NDS)-0833, 2021).", "At Au the isomer shift comes out as −0.71 mm/s.", "By Löwdin's projections in the DFT code, Au's d orbitals hold 8.81 electrons, and dxy + dx²−y² − (dxz + dyz)/2 − dz² is −0.92, with z along the axis of Vzz. These counts move charge from anions to cations, so they compare only between sites with like neighbours, and to about 0.03 electron. A positive imbalance makes Vzz more positive, but uneven p orbitals, which aren't counted, often outweigh it.", "The isomer shift is against a source in Pt, from the density at the nucleus by a straight line that is fitted to the measured shifts of 12 sites. It misses those by nearly a fifth of their range, so the shift isn't given as a value."]}, "run_times": {"this_property": ["r²SCAN single point with electric field gradients (22 atoms, 128 k-points): 36 s on 4 vCPUs (Intel Xeon).", "r²SCAN single point (22 atoms, 128 k-points): 30 s on 4 vCPUs (AMD EPYC).", "Together these used 4.4 vCPU-minutes."]}}